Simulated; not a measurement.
{"material": "amorphous Mg₀.₆Hf₀.₄O₁.₄ on 4H-SiC", "family": "amorphous insulators on GaN and silicon carbide", "design": {"channel": "4H-SiC", "host": "Mg", "guest": "Hf", "share": 0.4, "nitrogen": 0}, "what": "one periodic stack of amorphous Mg₀.₆Hf₀.₄O₁.₄ and 4H-SiC(0001), with two interfaces", "formula": "Hf18Mg27C120H24O75Si120", "method": "Quenched from the melt with the learned potential PET-MAD, and partly relaxed in r²SCAN with the channel's inner planes held. The barriers use this stack's line-up, HSE06 edges for the channel, and dielectric-dependent PBE0 edges for the vibrating glass. The channel is two mirrored halves, whose backs are capped with hydrogen and face each other across a gap.", "check_against_measurements": {"summary": "Barriers for holes were compared with 18 photoemission values from three groups, mostly of simple oxides on GaN. A change of insulator within one group's values was 0.63 eV off, against 1.03 eV for predicting no change, but among the metal oxides alone it was hardly better than predicting no change. Barriers for electrons failed the same check (1.6 eV off, no better than no change), and oxynitrides, the interface's own dipole and the other properties are unchecked.", "properties": {"barrier for holes": {"bar": "missed, with an error in a change of 0.63 eV, where 0.5 was allowed and predicting no change gives 1.03", "least_change_taken_as_resolved": "0.65 eV"}}, "failed": {"barrier for electrons": "an error in a change of 1.63 eV, against a bar of 0.50 and 1.60 for predicting no change"}}, "caveats": ["The hybrid's gaps of these glasses can miss those of real films by about 2 eV either way. Silica's is 9.9 eV against a measured 8.9 (Afanas'ev and Stesmans, 2000), and MgO's barriers on GaN are 2.3 eV for holes and 0.1 for electrons, against a measured 1.2 and 2.8 (Supardan and colleagues, 2019)."], "why_null": "On GaN, this method put the conduction edge about 3 eV too low for MgO, and 1.5 eV too high for an oxide of Al and Ti, so it gives no barrier for electrons for insulators like those.", "caution": "Some of these results are doubtful; see the notes after them.", "quench_ps": 14.1, "barriers_ev": {"electrons": null, "holes": 2.785}, "r2scan_gap_at_one_k_point_ev": 2.613, "largest_force_left_ev_angstrom": 0.12, "structure_from_learned_potential": {"lattice_angstrom": [[9.228, 5.328, 0.0], [-9.228, 5.328, 0.0], [0.0, 0.0, 45.891]], "sites_fractional": [["Si", 0.9991, 0.4994, 0.5981], ["Si", 0.1649, 0.8317, 0.5955], ["Si", 0.9979, 0.9965, 0.5977], ["Si", 0.1669, 0.3296, 0.5975], ["Si", 0.3303, 0.663, 0.5974], ["Si", 0.3321, 0.1665, 0.5968], ["Si", 0.4992, 0.4961, 0.5979], ["Si", 0.6633, 0.8327, 0.5974], ["Si", 0.4986, 0.9977, 0.5962], ["Si", 0.6675, 0.3331, 0.5984], ["Si", 0.8306, 0.6641, 0.5969], ["Si", 0.829, 0.1616, 0.5975], ["C", 0.1649, 0.6637, 0.5833], ["C", 0.3325, 0.9994, 0.5834], ["C", 0.1656, 0.1646, 0.5832], ["C", 0.3329, 0.4975, 0.5841], ["C", 0.4965, 0.8305, 0.5832], ["C", 0.5012, 0.3325, 0.5837], ["C", 0.6643, 0.6652, 0.5844], ["C", 0.8305, 0.9976, 0.5835], ["C", 0.6654, 0.1658, 0.5839], ["C", 0.8327, 0.498, 0.5839], ["C", 0.9974, 0.83, 0.5832], ["C", 0.9984, 0.3311, 0.5851], ["Si", 0.1661, 0.6658, 0.5422], ["Si", 0.3332, 0.0001, 0.5421], ["Si", 0.1665, 0.1665, 0.5423], ["Si", 0.3334, 0.4995, 0.5426], ["Si", 0.4994, 0.8328, 0.5422], ["Si", 0.5004, 0.3335, 0.5425], ["Si", 0.6661, 0.6664, 0.5426], ["Si", 0.8327, 0.9997, 0.5424], ["Si", 0.6666, 0.1667, 0.5424], ["Si", 0.8332, 0.4995, 0.5425], ["Si", 0.9992, 0.8327, 0.5422], ["Si", 0.9997, 0.3329, 0.5429], ["C", 0.1667, 0.5, 0.5287], ["C", 0.3333, 0.8333, 0.5287], ["C", 0.1667, 1.0, 0.5287], ["C", 0.3333, 0.3333, 0.5287], ["C", 0.5, 0.6667, 0.5287], ["C", 0.5, 0.1667, 0.5287], ["C", 0.6667, 0.5, 0.5287], ["C", 0.8333, 0.8333, 0.5287], ["C", 0.6667, 1.0, 0.5287], ["C", 0.8333, 0.3333, 0.5287], ["C", 0.0, 0.6667, 0.5287], ["C", 0.0, 0.1667, 0.5287], ["Si", 0.1667, 0.5, 0.4874], ["Si", 0.3333, 0.8333, 0.4874], ["Si", 0.1667, 1.0, 0.4874], ["Si", 0.3333, 0.3333, 0.4874], ["Si", 0.5, 0.6667, 0.4874], ["Si", 0.5, 0.1667, 0.4874], ["Si", 0.6667, 0.5, 0.4874], ["Si", 0.8333, 0.8333, 0.4874], ["Si", 0.6667, 1.0, 0.4874], ["Si", 0.8333, 0.3333, 0.4874], ["Si", 0.0, 0.6667, 0.4874], ["Si", 0.0, 0.1667, 0.4874], ["C", 0.1667, 0.6667, 0.4737], ["C", 0.3333, 0.0, 0.4737], ["C", 0.1667, 0.1667, 0.4737], ["C", 0.3333, 0.5, 0.4737], ["C", 0.5, 0.8333, 0.4737], ["C", 0.5, 0.3333, 0.4737], ["C", 0.6667, 0.6667, 0.4737], ["C", 0.8333, 0.0, 0.4737], ["C", 0.6667, 0.1667, 0.4737], ["C", 0.8333, 0.5, 0.4737], ["C", 0.0, 0.8333, 0.4737], ["C", 0.0, 0.3333, 0.4737], ["Si", 0.1667, 0.6667, 0.4326], ["Si", 0.3333, 0.0, 0.4326], ["Si", 0.1667, 0.1667, 0.4326], ["Si", 0.3333, 0.5, 0.4326], ["Si", 0.5, 0.8333, 0.4326], ["Si", 0.5, 0.3333, 0.4326], ["Si", 0.6667, 0.6667, 0.4326], ["Si", 0.8333, 0.0, 0.4326], ["Si", 0.6667, 0.1667, 0.4326], ["Si", 0.8333, 0.5, 0.4326], ["Si", 0.0, 0.8333, 0.4326], ["Si", 0.0, 0.3333, 0.4326], ["C", 1.0, 0.5, 0.419], ["C", 0.1667, 0.8333, 0.419], ["C", 0.0, 0.0, 0.419], ["C", 0.1667, 0.3333, 0.419], ["C", 0.3333, 0.6667, 0.419], ["C", 0.3333, 0.1667, 0.419], ["C", 0.5, 0.5, 0.419], ["C", 0.6667, 0.8333, 0.419], ["C", 0.5, 1.0, 0.419], ["C", 0.6667, 0.3333, 0.419], ["C", 0.8333, 0.6667, 0.419], ["C", 0.8333, 0.1667, 0.419], ["Si", 1.0, 0.5, 0.3777], ["Si", 0.1667, 0.8333, 0.3777], ["Si", 0.0, 0.0, 0.3777], ["Si", 0.1667, 0.3333, 0.3777], ["Si", 0.3333, 0.6667, 0.3777], ["Si", 0.3333, 0.1667, 0.3777], ["Si", 0.5, 0.5, 0.3777], ["Si", 0.6667, 0.8333, 0.3777], ["Si", 0.5, 1.0, 0.3777], ["Si", 0.6667, 0.3333, 0.3777], ["Si", 0.8333, 0.6667, 0.3777], ["Si", 0.8333, 0.1667, 0.3777], ["C", 0.1667, 0.6667, 0.364], ["C", 0.3333, 0.0, 0.364], ["C", 0.1667, 0.1667, 0.364], ["C", 0.3333, 0.5, 0.364], ["C", 0.5, 0.8333, 0.364], ["C", 0.5, 0.3333, 0.364], ["C", 0.6667, 0.6667, 0.364], ["C", 0.8333, 0.0, 0.364], ["C", 0.6667, 0.1667, 0.364], ["C", 0.8333, 0.5, 0.364], ["C", 0.0, 0.8333, 0.364], ["C", 0.0, 0.3333, 0.364], ["H", 0.1667, 0.6667, 0.3406], ["H", 0.3333, 0.0, 0.3406], ["H", 0.1667, 0.1667, 0.3406], ["H", 0.3333, 0.5, 0.3406], ["H", 0.5, 0.8333, 0.3406], ["H", 0.5, 0.3333, 0.3406], ["H", 0.6667, 0.6667, 0.3406], ["H", 0.8333, 0.0, 0.3406], ["H", 0.6667, 0.1667, 0.3406], ["H", 0.8333, 0.5, 0.3406], ["H", 0.0, 0.8333, 0.3406], ["H", 0.0, 0.3333, 0.3406], ["Si", 0.9995, 0.5047, 0.9997], ["Si", 0.1653, 0.836, 0.9987], ["Si", 0.0037, 0.0053, 0.9995], ["Si", 0.1713, 0.342, 0.0012], ["Si", 0.3358, 0.673, 0.0006], ["Si", 0.3368, 0.1698, 0.9988], ["Si", 0.5014, 0.5054, 0.9984], ["Si", 0.6687, 0.8369, 0.0001], ["Si", 0.5058, 0.0036, 1.0], ["Si", 0.67, 0.3389, 0.9988], ["Si", 0.8334, 0.6703, 0.9979], ["Si", 0.8385, 0.1721, 0.0004], ["C", 0.1668, 0.6707, 0.0133], ["C", 0.3359, 0.0021, 0.0126], ["C", 0.1702, 0.1717, 0.0129], ["C", 0.3369, 0.5056, 0.014], ["C", 0.5033, 0.8379, 0.0142], ["C", 0.5019, 0.3375, 0.0125], ["C", 0.6672, 0.6697, 0.013], ["C", 0.8366, 0.0042, 0.0132], ["C", 0.6708, 0.1714, 0.0131], ["C", 0.8338, 0.5041, 0.0133], ["C", 0.0009, 0.8378, 0.013], ["C", 0.0022, 0.3379, 0.014], ["Si", 0.1663, 0.6675, 0.0546], ["Si", 0.3336, 0.0001, 0.0543], ["Si", 0.1674, 0.1673, 0.0546], ["Si", 0.3343, 0.5009, 0.0549], ["Si", 0.5005, 0.834, 0.055], ["Si", 0.5005, 0.3343, 0.0542], ["Si", 0.6666, 0.6668, 0.0543], ["Si", 0.8339, 0.0005, 0.0548], ["Si", 0.6674, 0.1677, 0.0547], ["Si", 0.8332, 0.5009, 0.0544], ["Si", 1.0, 0.8339, 0.0543], ["Si", 0.0001, 0.3341, 0.0551], ["C", 0.1667, 0.5, 0.0685], ["C", 0.3333, 0.8333, 0.0685], ["C", 0.1667, 1.0, 0.0685], ["C", 0.3333, 0.3333, 0.0685], ["C", 0.5, 0.6667, 0.0685], ["C", 0.5, 0.1667, 0.0685], ["C", 0.6667, 0.5, 0.0685], ["C", 0.8333, 0.8333, 0.0685], ["C", 0.6667, 1.0, 0.0685], ["C", 0.8333, 0.3333, 0.0685], ["C", 0.0, 0.6667, 0.0685], ["C", 0.0, 0.1667, 0.0685], ["Si", 0.1667, 0.5, 0.1097], ["Si", 0.3333, 0.8333, 0.1097], ["Si", 0.1667, 1.0, 0.1097], ["Si", 0.3333, 0.3333, 0.1097], ["Si", 0.5, 0.6667, 0.1097], ["Si", 0.5, 0.1667, 0.1097], ["Si", 0.6667, 0.5, 0.1097], ["Si", 0.8333, 0.8333, 0.1097], ["Si", 0.6667, 1.0, 0.1097], ["Si", 0.8333, 0.3333, 0.1097], ["Si", 0.0, 0.6667, 0.1097], ["Si", 0.0, 0.1667, 0.1097], ["C", 0.1667, 0.6667, 0.1235], ["C", 0.3333, 0.0, 0.1235], ["C", 0.1667, 0.1667, 0.1235], ["C", 0.3333, 0.5, 0.1235], ["C", 0.5, 0.8333, 0.1235], ["C", 0.5, 0.3333, 0.1235], ["C", 0.6667, 0.6667, 0.1235], ["C", 0.8333, 0.0, 0.1235], ["C", 0.6667, 0.1667, 0.1235], ["C", 0.8333, 0.5, 0.1235], ["C", 0.0, 0.8333, 0.1235], ["C", 0.0, 0.3333, 0.1235], ["Si", 0.1667, 0.6667, 0.1646], ["Si", 0.3333, 0.0, 0.1646], ["Si", 0.1667, 0.1667, 0.1646], ["Si", 0.3333, 0.5, 0.1646], ["Si", 0.5, 0.8333, 0.1646], ["Si", 0.5, 0.3333, 0.1646], ["Si", 0.6667, 0.6667, 0.1646], ["Si", 0.8333, 0.0, 0.1646], ["Si", 0.6667, 0.1667, 0.1646], ["Si", 0.8333, 0.5, 0.1646], ["Si", 0.0, 0.8333, 0.1646], ["Si", 0.0, 0.3333, 0.1646], ["C", 1.0, 0.5, 0.1782], ["C", 0.1667, 0.8333, 0.1782], ["C", 0.0, 0.0, 0.1782], ["C", 0.1667, 0.3333, 0.1782], ["C", 0.3333, 0.6667, 0.1782], ["C", 0.3333, 0.1667, 0.1782], ["C", 0.5, 0.5, 0.1782], ["C", 0.6667, 0.8333, 0.1782], ["C", 0.5, 1.0, 0.1782], ["C", 0.6667, 0.3333, 0.1782], ["C", 0.8333, 0.6667, 0.1782], ["C", 0.8333, 0.1667, 0.1782], ["Si", 1.0, 0.5, 0.2195], ["Si", 0.1667, 0.8333, 0.2195], ["Si", 0.0, 0.0, 0.2195], ["Si", 0.1667, 0.3333, 0.2195], ["Si", 0.3333, 0.6667, 0.2195], ["Si", 0.3333, 0.1667, 0.2195], ["Si", 0.5, 0.5, 0.2195], ["Si", 0.6667, 0.8333, 0.2195], ["Si", 0.5, 1.0, 0.2195], ["Si", 0.6667, 0.3333, 0.2195], ["Si", 0.8333, 0.6667, 0.2195], ["Si", 0.8333, 0.1667, 0.2195], ["C", 0.1667, 0.6667, 0.2332], ["C", 0.3333, 0.0, 0.2332], ["C", 0.1667, 0.1667, 0.2332], ["C", 0.3333, 0.5, 0.2332], ["C", 0.5, 0.8333, 0.2332], ["C", 0.5, 0.3333, 0.2332], ["C", 0.6667, 0.6667, 0.2332], ["C", 0.8333, 0.0, 0.2332], ["C", 0.6667, 0.1667, 0.2332], ["C", 0.8333, 0.5, 0.2332], ["C", 0.0, 0.8333, 0.2332], ["C", 0.0, 0.3333, 0.2332], ["H", 0.1667, 0.6667, 0.2565], ["H", 0.3333, 0.0, 0.2565], ["H", 0.1667, 0.1667, 0.2565], ["H", 0.3333, 0.5, 0.2565], ["H", 0.5, 0.8333, 0.2565], ["H", 0.5, 0.3333, 0.2565], ["H", 0.6667, 0.6667, 0.2565], ["H", 0.8333, 0.0, 0.2565], ["H", 0.6667, 0.1667, 0.2565], ["H", 0.8333, 0.5, 0.2565], ["H", 0.0, 0.8333, 0.2565], ["H", 0.0, 0.3333, 0.2565], ["Mg", 0.4389, 0.4661, 0.8174], ["Mg", 0.6647, 0.5003, 0.6633], ["Hf", 0.5186, 0.1303, 0.885], ["O", 0.3443, 0.1673, 0.963], ["O", 0.0099, 0.0189, 0.9627], ["Hf", 0.3346, 0.8042, 0.7148], ["Mg", 0.3196, 0.2509, 0.8757], ["O", 0.6914, 0.1977, 0.8517], ["Hf", 0.9648, 0.6236, 0.7231], ["O", 0.5652, 0.8306, 0.9111], ["O", 0.4993, 0.491, 0.6342], ["O", 0.8155, 0.6561, 0.7397], ["O", 0.4756, 0.9189, 0.8528], ["O", 0.6156, 0.601, 0.7956], ["Mg", 0.2836, 0.9555, 0.7636], ["O", 0.1365, 0.1144, 0.8491], ["O", 0.1539, 0.1562, 0.6849], ["O", 0.6455, 0.8335, 0.633], ["O", 0.9742, 0.4709, 0.7462], ["O", 0.6344, 0.121, 0.7964], ["O", 0.5163, 0.0056, 0.9636], ["Mg", 0.8533, 0.2196, 0.8803], ["O", 0.8212, 0.0296, 0.855], ["O", 0.6973, 0.1829, 0.911], ["O", 0.8181, 0.1514, 0.6339], ["O", 0.9702, 0.2862, 0.7889], ["O", 0.3426, 0.177, 0.6324], ["O", 0.168, 0.3528, 0.9649], ["O", 0.4286, 0.1795, 0.8489], ["Mg", 0.1586, 0.489, 0.6635], ["O", 0.4838, 0.7962, 0.8049], ["Hf", 0.3221, 0.3117, 0.6641], ["Mg", 0.6527, 0.4863, 0.7628], ["O", 0.4785, 0.821, 0.6818], ["Mg", 0.495, 0.1592, 0.6543], ["O", 0.7728, 0.9509, 0.795], ["Mg", 0.4689, 0.5836, 0.7164], ["Mg", 0.8041, 0.3017, 0.7691], ["O", 0.4706, 0.2681, 0.9039], ["Hf", 0.5986, 0.2581, 0.8177], ["O", 0.1432, 0.1285, 0.7907], ["Mg", 0.3882, 0.787, 0.8909], ["O", 0.7845, 0.4194, 0.8033], ["O", 0.6553, 0.3089, 0.7446], ["Hf", 0.19, 0.4592, 0.8789], ["O", 0.0167, 0.3652, 0.9131], ["Hf", 0.6186, 0.769, 0.779], ["O", 0.4712, 0.4449, 0.743], ["O", 0.1651, 0.8254, 0.6315], ["O", 0.1492, 0.2113, 0.9014], ["Hf", 0.9819, 0.0215, 0.8794], ["O", 0.4975, 0.5059, 0.9623], ["O", 0.1472, 0.5971, 0.8011], ["Hf", 0.3026, 0.2813, 0.7621], ["Hf", 0.9986, 0.6909, 0.6582], ["Hf", 0.6619, 0.0025, 0.8287], ["O", 0.9841, 0.8072, 0.6922], ["Hf", 0.6688, 0.9958, 0.9355], ["O", 0.3412, 0.9831, 0.6871], ["Mg", 0.5051, 0.3408, 0.9443], ["O", 0.6718, 0.3391, 0.963], ["O", 0.9959, 0.995, 0.6321], ["O", 0.4977, 0.9965, 0.6326], ["O", 0.3254, 0.4186, 0.8547], ["O", 0.3387, 0.4932, 0.6812], ["Hf", 0.5124, 0.1692, 0.7172], ["Mg", 0.1699, 0.5275, 0.9441], ["Mg", 0.8349, 0.3441, 0.9415], ["O", 0.6442, 0.6556, 0.6859], ["O", 0.1713, 0.3254, 0.6336], ["Mg", 0.3398, 0.9937, 0.9457], ["O", 0.9965, 0.4974, 0.9641], ["Mg", 0.2523, 0.0846, 0.8206], ["O", 0.1574, 0.8014, 0.7359], ["O", 0.8653, 0.0639, 0.9118], ["O", 0.3795, 0.957, 0.9062], ["Mg", 0.4884, 0.6674, 0.9409], ["O", 0.2704, 0.9219, 0.8056], ["O", 0.6262, 0.7742, 0.7363], ["O", 0.847, 0.1749, 0.9633], ["O", 0.3381, 0.6737, 0.9654], ["O", 0.0179, 0.3426, 0.8509], ["O", 0.8364, 0.6778, 0.9632], ["Mg", 0.9936, 0.1449, 0.6548], ["O", 0.9419, 0.0016, 0.735], ["Mg", 0.3278, 0.833, 0.6538], ["O", 0.6455, 0.1541, 0.6835], ["Mg", 0.8367, 0.332, 0.6639], ["O", 0.1614, 0.8449, 0.9628], ["Hf", 0.1545, 0.4775, 0.7651], ["O", 0.1463, 0.3076, 0.7422], ["O", 0.4489, 0.294, 0.7968], ["Mg", 0.1687, 0.9947, 0.7044], ["Mg", 0.1132, 0.262, 0.8214], ["O", 0.9942, 0.3058, 0.6804], ["O", 0.2321, 0.6526, 0.8611], ["O", 0.0003, 0.507, 0.6346], ["O", 0.491, 0.3021, 0.6836], ["Hf", 0.8042, 0.8205, 0.7112], ["Hf", 0.663, 0.9889, 0.6634], ["O", 0.8238, 0.9895, 0.6842], ["Mg", 0.4969, 0.6577, 0.6567], ["O", 0.8282, 0.6529, 0.633], ["Hf", 0.3013, 0.7696, 0.8235], ["O", 0.8548, 0.5171, 0.6842], ["O", 0.456, 0.9778, 0.7397], ["Mg", 0.9872, 0.8301, 0.9418], ["O", 0.9914, 0.8748, 0.9005], ["O", 0.161, 0.6754, 0.6835], ["O", 0.2755, 0.4243, 0.7926], ["O", 0.3264, 0.6607, 0.6333], ["O", 0.6626, 0.8439, 0.9643], ["O", 0.311, 0.1215, 0.7378], ["Hf", 0.0374, 0.1925, 0.9379], ["O", 0.6708, 0.3332, 0.6346], ["Mg", 0.9666, 0.4321, 0.8189], ["Mg", 0.957, 0.0849, 0.7735], ["Mg", 0.0176, 0.1862, 0.7108], ["O", 0.3111, 0.583, 0.9114], ["O", 0.3131, 0.6321, 0.7384]]}, "structure_after_r2scan": {"lattice_angstrom": [[9.228, 5.328, 0.0], [-9.228, 5.328, 0.0], [0.0, 0.0, 45.891]], "sites_fractional": [["Si", 0.9988, 0.4983, 0.5981], ["Si", 0.1647, 0.8307, 0.5958], ["Si", 0.9978, 0.9955, 0.5979], ["Si", 0.1665, 0.3285, 0.5976], ["Si", 0.3301, 0.6617, 0.5975], ["Si", 0.3318, 0.1653, 0.5969], ["Si", 0.4988, 0.4948, 0.598], ["Si", 0.6632, 0.8314, 0.5974], ["Si", 0.4983, 0.9963, 0.5963], ["Si", 0.667, 0.3318, 0.5985], ["Si", 0.8304, 0.663, 0.597], ["Si", 0.8287, 0.1605, 0.5976], ["C", 0.1649, 0.6631, 0.5835], ["C", 0.3321, 0.9983, 0.5836], ["C", 0.1653, 0.1636, 0.5834], ["C", 0.3325, 0.4965, 0.5842], ["C", 0.4965, 0.8295, 0.5833], ["C", 0.5008, 0.3313, 0.5838], ["C", 0.6642, 0.6643, 0.5845], ["C", 0.8306, 0.9966, 0.5836], ["C", 0.6651, 0.1647, 0.584], ["C", 0.8323, 0.4971, 0.584], ["C", 0.9974, 0.8293, 0.5834], ["C", 0.9982, 0.3301, 0.5852], ["Si", 0.1661, 0.6656, 0.5423], ["Si", 0.3331, 0.9998, 0.5422], ["Si", 0.1665, 0.1662, 0.5425], ["Si", 0.3333, 0.4992, 0.5427], ["Si", 0.4992, 0.8326, 0.5423], ["Si", 0.5004, 0.3332, 0.5426], ["Si", 0.6661, 0.6662, 0.5427], ["Si", 0.8327, 0.9993, 0.5426], ["Si", 0.6664, 0.1664, 0.5425], ["Si", 0.8332, 0.4993, 0.5426], ["Si", 0.9993, 0.8325, 0.5423], ["Si", 0.9996, 0.3326, 0.5429], ["C", 0.1667, 0.5, 0.5287], ["C", 0.3333, 0.8333, 0.5287], ["C", 0.1667, 1.0, 0.5287], ["C", 0.3333, 0.3333, 0.5287], ["C", 0.5, 0.6667, 0.5287], ["C", 0.5, 0.1667, 0.5287], ["C", 0.6667, 0.5, 0.5287], ["C", 0.8333, 0.8333, 0.5287], ["C", 0.6667, 1.0, 0.5287], ["C", 0.8333, 0.3333, 0.5287], ["C", 0.0, 0.6667, 0.5287], ["C", 0.0, 0.1667, 0.5287], ["Si", 0.1667, 0.5, 0.4874], ["Si", 0.3333, 0.8333, 0.4874], ["Si", 0.1667, 1.0, 0.4874], ["Si", 0.3333, 0.3333, 0.4874], ["Si", 0.5, 0.6667, 0.4874], ["Si", 0.5, 0.1667, 0.4874], ["Si", 0.6667, 0.5, 0.4874], ["Si", 0.8333, 0.8333, 0.4874], ["Si", 0.6667, 1.0, 0.4874], ["Si", 0.8333, 0.3333, 0.4874], ["Si", 0.0, 0.6667, 0.4874], ["Si", 0.0, 0.1667, 0.4874], ["C", 0.1667, 0.6667, 0.4737], ["C", 0.3333, 0.0, 0.4737], ["C", 0.1667, 0.1667, 0.4737], ["C", 0.3333, 0.5, 0.4737], ["C", 0.5, 0.8333, 0.4737], ["C", 0.5, 0.3333, 0.4737], ["C", 0.6667, 0.6667, 0.4737], ["C", 0.8333, 0.0, 0.4737], ["C", 0.6667, 0.1667, 0.4737], ["C", 0.8333, 0.5, 0.4737], ["C", 0.0, 0.8333, 0.4737], ["C", 0.0, 0.3333, 0.4737], ["Si", 0.1667, 0.6667, 0.4326], ["Si", 0.3333, 0.0, 0.4326], ["Si", 0.1667, 0.1667, 0.4326], ["Si", 0.3333, 0.5, 0.4326], ["Si", 0.5, 0.8333, 0.4326], ["Si", 0.5, 0.3333, 0.4326], ["Si", 0.6667, 0.6667, 0.4326], ["Si", 0.8333, 0.0, 0.4326], ["Si", 0.6667, 0.1667, 0.4326], ["Si", 0.8333, 0.5, 0.4326], ["Si", 0.0, 0.8333, 0.4326], ["Si", 0.0, 0.3333, 0.4326], ["C", 1.0, 0.5, 0.419], ["C", 0.1667, 0.8333, 0.419], ["C", 0.0, 0.0, 0.419], ["C", 0.1667, 0.3333, 0.419], ["C", 0.3333, 0.6667, 0.419], ["C", 0.3333, 0.1667, 0.419], ["C", 0.5, 0.5, 0.419], ["C", 0.6667, 0.8333, 0.419], ["C", 0.5, 1.0, 0.419], ["C", 0.6667, 0.3333, 0.419], ["C", 0.8333, 0.6667, 0.419], ["C", 0.8333, 0.1667, 0.419], ["Si", 1.0, 0.5, 0.3777], ["Si", 0.1667, 0.8333, 0.3777], ["Si", 0.0, 0.0, 0.3777], ["Si", 0.1667, 0.3333, 0.3777], ["Si", 0.3333, 0.6667, 0.3777], ["Si", 0.3333, 0.1667, 0.3777], ["Si", 0.5, 0.5, 0.3777], ["Si", 0.6667, 0.8333, 0.3777], ["Si", 0.5, 1.0, 0.3777], ["Si", 0.6667, 0.3333, 0.3777], ["Si", 0.8333, 0.6667, 0.3777], ["Si", 0.8333, 0.1667, 0.3777], ["C", 0.1667, 0.6667, 0.364], ["C", 0.3333, 0.0, 0.364], ["C", 0.1667, 0.1667, 0.364], ["C", 0.3333, 0.5, 0.364], ["C", 0.5, 0.8333, 0.364], ["C", 0.5, 0.3333, 0.364], ["C", 0.6667, 0.6667, 0.364], ["C", 0.8333, 0.0, 0.364], ["C", 0.6667, 0.1667, 0.364], ["C", 0.8333, 0.5, 0.364], ["C", 0.0, 0.8333, 0.364], ["C", 0.0, 0.3333, 0.364], ["H", 0.1667, 0.6667, 0.3406], ["H", 0.3333, 0.0, 0.3406], ["H", 0.1667, 0.1667, 0.3406], ["H", 0.3333, 0.5, 0.3406], ["H", 0.5, 0.8333, 0.3406], ["H", 0.5, 0.3333, 0.3406], ["H", 0.6667, 0.6667, 0.3406], ["H", 0.8333, 0.0, 0.3406], ["H", 0.6667, 0.1667, 0.3406], ["H", 0.8333, 0.5, 0.3406], ["H", 0.0, 0.8333, 0.3406], ["H", 0.0, 0.3333, 0.3406], ["Si", 0.9983, 0.5026, 0.9999], ["Si", 0.1642, 0.8339, 0.999], ["Si", 0.0025, 0.0035, 0.9999], ["Si", 0.17, 0.3398, 0.0015], ["Si", 0.3346, 0.6709, 0.0007], ["Si", 0.3356, 0.1679, 0.9991], ["Si", 0.5003, 0.5032, 0.9986], ["Si", 0.6674, 0.8347, 0.0005], ["Si", 0.5045, 0.0016, 0.0002], ["Si", 0.6691, 0.3369, 0.999], ["Si", 0.8322, 0.6682, 0.9982], ["Si", 0.837, 0.1698, 0.0008], ["C", 0.1659, 0.669, 0.0133], ["C", 0.335, 0.0005, 0.0127], ["C", 0.1694, 0.1702, 0.013], ["C", 0.3359, 0.5039, 0.014], ["C", 0.502, 0.836, 0.0143], ["C", 0.5012, 0.3358, 0.0126], ["C", 0.6664, 0.668, 0.0131], ["C", 0.8354, 0.0023, 0.0134], ["C", 0.6697, 0.1697, 0.0132], ["C", 0.8331, 0.5024, 0.0134], ["C", 0.0, 0.8361, 0.0131], ["C", 0.0012, 0.3361, 0.0141], ["Si", 0.1661, 0.6671, 0.0545], ["Si", 0.3335, 0.9997, 0.0543], ["Si", 0.1673, 0.167, 0.0546], ["Si", 0.3341, 0.5006, 0.0549], ["Si", 0.5001, 0.8335, 0.055], ["Si", 0.5003, 0.334, 0.0542], ["Si", 0.6663, 0.6663, 0.0544], ["Si", 0.8337, 0.0001, 0.0548], ["Si", 0.6673, 0.1673, 0.0546], ["Si", 0.833, 0.5005, 0.0544], ["Si", 0.9998, 0.8335, 0.0544], ["Si", 0.9998, 0.3337, 0.0551], ["C", 0.1667, 0.5, 0.0685], ["C", 0.3333, 0.8333, 0.0685], ["C", 0.1667, 1.0, 0.0685], ["C", 0.3333, 0.3333, 0.0685], ["C", 0.5, 0.6667, 0.0685], ["C", 0.5, 0.1667, 0.0685], ["C", 0.6667, 0.5, 0.0685], ["C", 0.8333, 0.8333, 0.0685], ["C", 0.6667, 1.0, 0.0685], ["C", 0.8333, 0.3333, 0.0685], ["C", 0.0, 0.6667, 0.0685], ["C", 0.0, 0.1667, 0.0685], ["Si", 0.1667, 0.5, 0.1097], ["Si", 0.3333, 0.8333, 0.1097], ["Si", 0.1667, 1.0, 0.1097], ["Si", 0.3333, 0.3333, 0.1097], ["Si", 0.5, 0.6667, 0.1097], ["Si", 0.5, 0.1667, 0.1097], ["Si", 0.6667, 0.5, 0.1097], ["Si", 0.8333, 0.8333, 0.1097], ["Si", 0.6667, 1.0, 0.1097], ["Si", 0.8333, 0.3333, 0.1097], ["Si", 0.0, 0.6667, 0.1097], ["Si", 0.0, 0.1667, 0.1097], ["C", 0.1667, 0.6667, 0.1235], ["C", 0.3333, 0.0, 0.1235], ["C", 0.1667, 0.1667, 0.1235], ["C", 0.3333, 0.5, 0.1235], ["C", 0.5, 0.8333, 0.1235], ["C", 0.5, 0.3333, 0.1235], ["C", 0.6667, 0.6667, 0.1235], ["C", 0.8333, 0.0, 0.1235], ["C", 0.6667, 0.1667, 0.1235], ["C", 0.8333, 0.5, 0.1235], ["C", 0.0, 0.8333, 0.1235], ["C", 0.0, 0.3333, 0.1235], ["Si", 0.1667, 0.6667, 0.1646], ["Si", 0.3333, 0.0, 0.1646], ["Si", 0.1667, 0.1667, 0.1646], ["Si", 0.3333, 0.5, 0.1646], ["Si", 0.5, 0.8333, 0.1646], ["Si", 0.5, 0.3333, 0.1646], ["Si", 0.6667, 0.6667, 0.1646], ["Si", 0.8333, 0.0, 0.1646], ["Si", 0.6667, 0.1667, 0.1646], ["Si", 0.8333, 0.5, 0.1646], ["Si", 0.0, 0.8333, 0.1646], ["Si", 0.0, 0.3333, 0.1646], ["C", 1.0, 0.5, 0.1782], ["C", 0.1667, 0.8333, 0.1782], ["C", 0.0, 0.0, 0.1782], ["C", 0.1667, 0.3333, 0.1782], ["C", 0.3333, 0.6667, 0.1782], ["C", 0.3333, 0.1667, 0.1782], ["C", 0.5, 0.5, 0.1782], ["C", 0.6667, 0.8333, 0.1782], ["C", 0.5, 1.0, 0.1782], ["C", 0.6667, 0.3333, 0.1782], ["C", 0.8333, 0.6667, 0.1782], ["C", 0.8333, 0.1667, 0.1782], ["Si", 1.0, 0.5, 0.2195], ["Si", 0.1667, 0.8333, 0.2195], ["Si", 0.0, 0.0, 0.2195], ["Si", 0.1667, 0.3333, 0.2195], ["Si", 0.3333, 0.6667, 0.2195], ["Si", 0.3333, 0.1667, 0.2195], ["Si", 0.5, 0.5, 0.2195], ["Si", 0.6667, 0.8333, 0.2195], ["Si", 0.5, 1.0, 0.2195], ["Si", 0.6667, 0.3333, 0.2195], ["Si", 0.8333, 0.6667, 0.2195], ["Si", 0.8333, 0.1667, 0.2195], ["C", 0.1667, 0.6667, 0.2332], ["C", 0.3333, 0.0, 0.2332], ["C", 0.1667, 0.1667, 0.2332], ["C", 0.3333, 0.5, 0.2332], ["C", 0.5, 0.8333, 0.2332], ["C", 0.5, 0.3333, 0.2332], ["C", 0.6667, 0.6667, 0.2332], ["C", 0.8333, 0.0, 0.2332], ["C", 0.6667, 0.1667, 0.2332], ["C", 0.8333, 0.5, 0.2332], ["C", 0.0, 0.8333, 0.2332], ["C", 0.0, 0.3333, 0.2332], ["H", 0.1667, 0.6667, 0.2565], ["H", 0.3333, 0.0, 0.2565], ["H", 0.1667, 0.1667, 0.2565], ["H", 0.3333, 0.5, 0.2565], ["H", 0.5, 0.8333, 0.2565], ["H", 0.5, 0.3333, 0.2565], ["H", 0.6667, 0.6667, 0.2565], ["H", 0.8333, 0.0, 0.2565], ["H", 0.6667, 0.1667, 0.2565], ["H", 0.8333, 0.5, 0.2565], ["H", 0.0, 0.8333, 0.2565], ["H", 0.0, 0.3333, 0.2565], ["Mg", 0.442, 0.4636, 0.8172], ["Mg", 0.6643, 0.4974, 0.6629], ["Hf", 0.5143, 0.1217, 0.8849], ["O", 0.3426, 0.1644, 0.9632], ["O", 0.0084, 0.0167, 0.9632], ["Hf", 0.335, 0.7994, 0.7149], ["Mg", 0.3162, 0.2418, 0.8755], ["O", 0.6886, 0.1906, 0.852], ["Hf", 0.9661, 0.6191, 0.7228], ["O", 0.5609, 0.8256, 0.9115], ["O", 0.4985, 0.489, 0.6343], ["O", 0.8179, 0.6519, 0.7398], ["O", 0.4721, 0.9116, 0.8535], ["O", 0.6209, 0.6, 0.796], ["Mg", 0.2862, 0.949, 0.7639], ["O", 0.1331, 0.1035, 0.8498], ["O", 0.1541, 0.1541, 0.6853], ["O", 0.646, 0.8316, 0.6331], ["O", 0.9758, 0.4684, 0.7468], ["O", 0.6257, 0.1083, 0.7967], ["O", 0.5142, 0.0022, 0.9639], ["Mg", 0.8489, 0.2112, 0.8808], ["O", 0.8135, 0.0182, 0.8561], ["O", 0.6926, 0.1756, 0.9112], ["O", 0.8176, 0.1497, 0.6341], ["O", 0.9702, 0.2791, 0.7891], ["O", 0.3419, 0.1746, 0.6327], ["O", 0.1655, 0.3485, 0.9652], ["O", 0.4257, 0.1709, 0.8486], ["Mg", 0.1583, 0.486, 0.6633], ["O", 0.4827, 0.7836, 0.8063], ["Hf", 0.3208, 0.3092, 0.664], ["Mg", 0.6525, 0.4822, 0.7629], ["O", 0.4796, 0.818, 0.6819], ["Mg", 0.4946, 0.1569, 0.6544], ["O", 0.7725, 0.9445, 0.796], ["Mg", 0.4706, 0.58, 0.7164], ["Mg", 0.8062, 0.2983, 0.769], ["O", 0.4681, 0.2607, 0.9039], ["Hf", 0.5971, 0.2499, 0.8175], ["O", 0.1464, 0.1244, 0.7914], ["Mg", 0.3835, 0.7789, 0.8912], ["O", 0.7851, 0.4099, 0.8042], ["O", 0.6543, 0.3017, 0.745], ["Hf", 0.1872, 0.4475, 0.8796], ["O", 0.0125, 0.361, 0.9135], ["Hf", 0.6192, 0.7646, 0.7793], ["O", 0.4713, 0.4409, 0.7432], ["O", 0.1647, 0.8233, 0.6319], ["O", 0.1459, 0.2103, 0.9012], ["Hf", 0.9781, 0.0155, 0.88], ["O", 0.4954, 0.5016, 0.9625], ["O", 0.1486, 0.5878, 0.8016], ["Hf", 0.3035, 0.2762, 0.7622], ["Hf", 0.9977, 0.688, 0.658], ["Hf", 0.6578, 0.9934, 0.8291], ["O", 0.9852, 0.8037, 0.6926], ["Hf", 0.6655, 0.9902, 0.9361], ["O", 0.3421, 0.9798, 0.6872], ["Mg", 0.5032, 0.3363, 0.9445], ["O", 0.6697, 0.3352, 0.9632], ["O", 0.9959, 0.9938, 0.6324], ["O", 0.4972, 0.9943, 0.6328], ["O", 0.3217, 0.4083, 0.8541], ["O", 0.3386, 0.4906, 0.6814], ["Hf", 0.5129, 0.1642, 0.7171], ["Mg", 0.1678, 0.5231, 0.9444], ["Mg", 0.8326, 0.3396, 0.9419], ["O", 0.6449, 0.6526, 0.6859], ["O", 0.1705, 0.3236, 0.6339], ["Mg", 0.338, 0.9907, 0.946], ["O", 0.9947, 0.4938, 0.9644], ["Mg", 0.2464, 0.0701, 0.8213], ["O", 0.1586, 0.7958, 0.7361], ["O", 0.8625, 0.0578, 0.9125], ["O", 0.3741, 0.9502, 0.9064], ["Mg", 0.4858, 0.6623, 0.9413], ["O", 0.2687, 0.9111, 0.8059], ["O", 0.6275, 0.7695, 0.7367], ["O", 0.8451, 0.1711, 0.9635], ["O", 0.3359, 0.6705, 0.9655], ["O", 0.0154, 0.3319, 0.8515], ["O", 0.834, 0.6746, 0.9635], ["Mg", 0.9929, 0.1425, 0.6551], ["O", 0.9396, 0.9965, 0.7358], ["Mg", 0.3277, 0.83, 0.654], ["O", 0.6456, 0.1513, 0.6836], ["Mg", 0.8365, 0.3293, 0.6634], ["O", 0.16, 0.8423, 0.9631], ["Hf", 0.1563, 0.4727, 0.765], ["O", 0.1471, 0.3023, 0.7425], ["O", 0.455, 0.2945, 0.7963], ["Mg", 0.1706, 0.9921, 0.704], ["Mg", 0.1199, 0.2592, 0.8221], ["O", 0.9932, 0.3034, 0.6809], ["O", 0.23, 0.6418, 0.8616], ["O", 0.9999, 0.5049, 0.6347], ["O", 0.4886, 0.2981, 0.684], ["Hf", 0.8047, 0.8165, 0.7113], ["Hf", 0.6635, 0.9864, 0.6632], ["O", 0.8227, 0.9866, 0.6846], ["Mg", 0.4967, 0.6554, 0.6567], ["O", 0.8285, 0.6517, 0.6331], ["Hf", 0.3001, 0.7597, 0.8241], ["O", 0.8544, 0.5137, 0.6841], ["O", 0.4581, 0.973, 0.7394], ["Mg", 0.9854, 0.828, 0.9427], ["O", 0.9877, 0.8697, 0.9013], ["O", 0.1608, 0.6721, 0.6836], ["O", 0.2777, 0.4202, 0.7926], ["O", 0.3263, 0.6585, 0.6334], ["O", 0.6615, 0.8413, 0.9647], ["O", 0.3119, 0.1159, 0.7383], ["Hf", 0.0342, 0.1887, 0.9385], ["O", 0.6697, 0.3307, 0.6347], ["Mg", 0.9671, 0.4226, 0.8192], ["Mg", 0.9581, 0.0791, 0.7746], ["Mg", 0.0166, 0.1822, 0.7111], ["O", 0.3096, 0.5728, 0.9118], ["O", 0.3159, 0.6299, 0.7391]]}, "definitions": "The barrier for holes is the channel's valence edge less the insulator's, and that for electrons is the insulator's conduction edge less the channel's. By our own rule, the glass's valence edge passes over one filled level for every 20 anions, which in oxides usually puts it 0.2 to 0.7 eV under the highest, and with nitrogen can put it further. Its conduction edge passes over up to as many empty levels that are spread over fewer than ten atoms.", "notes_on_the_results": {"known_limit": "Against 12 measured cases on GaN and SiC, ten of this method's conduction edges were within about 0.8 eV, as often high as low. MgO's was about 3 eV too low, and that of an oxide of Al and Ti 1.5 eV too high. So a change in the barrier for electrons between insulators was no better than predicting none. "}, "run_times": ["r²SCAN and HSE06 on the channel's crystal (8 atoms): 8 s on 16 vCPUs (Intel Xeon).", "melt, quench and vibrations of the glass with PET-MAD, 6 runs (113 atoms): 3,678 to 3,972 s each on 4 vCPUs (AMD EPYC).", "r²SCAN relaxation of the glass in the DFT code, 6 runs (113 atoms): 161 to 482 s each on 16 vCPUs (AMD EPYC, Intel Xeon).", "levels of the glass in the DFT code, once with HSE06 and twice with dielectric-dependent PBE0, 6 runs (113 atoms): 420 to 601 s each on 16 vCPUs (AMD EPYC).", "melt and quench of the insulator on the channel with PET-MAD, 10 runs (288 atoms): 984 to 3,039 s each on 16 vCPUs (AMD EPYC).", "r²SCAN relaxation of the stack in the DFT code, 10 runs (384 atoms): 205 to 358 s each on 16 vCPUs (AMD EPYC, Intel Xeon)."]}